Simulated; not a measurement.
{"formula": "CeO2", "space_group": "Fm-3m", "property": "surface energy and band edges", "of": {"face": "(1 1 0)", "termination": "CeO2, with CeO2 at 1.92 Å beneath it as cut"}, "method": {"name": "r²SCAN on a slab, with HSE06 for the band edges that are marked so", "program": "dft", "known_error": "In our tests on ten faces, ionisation energies were on average 0.4 eV off in HSE06 and 0.8 in r²SCAN, and up to 1.1 and 1.7 too low (MgO), and seven faces' affinities 0.3 and 0.4 eV off on average, and up to 0.9 and 1.2; the surface energy is untested."}, "notes": ["The band edges are the crystal's own, and leave out the face's states in the gap.", "The cut breaks 19.1 Ce–O (2.35 Å) bonds per nm², for the two new faces together.", "The slab is bare and stoichiometric. A learned potential (PET-OMat) chose its cut and starting positions, from which r²SCAN relaxed it, with its middle held. A reconstruction may have been missed.", "The remaining notes are on the crystal's structure and ground state.", "The gap in r²SCAN is typically 20 to 30% too narrow, by our tests."], "values": {"surface_energy_J_per_m2": 1.23, "ionisation_energy_eV": 5.43, "electron_affinity_eV": 3.24, "ionisation_energy_hse06_eV": 6.07, "electron_affinity_hse06_eV": 2.55, "gap_at_face_eV": 1.85, "filled_surface_states_above_valence_top_eV": 0.35, "tensile_surface_stress_averaged_over_directions_N_per_m": 1.4, "outer_atoms_move_out_from_slab_middle_A": {"O": -0.04, "Ce": -0.17}}, "measured": ["Measured on CeO2 (Fm-3m): electron affinity 4 eV (from conduction band minimum versus vacuum).", "Measured on CeO2 (Fm-3m): ionisation energy 7.7 eV (film, (111) face, photoelectron spectroscopy).", "Measured on CeO2 (Fm-3m): ionisation energy 7.55 eV (film, (111) face, photoelectron spectroscopy).", "Measured on CeO2 (Fm-3m): mean surface energy 0.86 J/m² (surface enthalpy, hydrated surface, averaged over facets, calorimetry on nanoparticles).", "Measured on CeO2 (Fm-3m): mean surface energy 1.16 J/m² (surface enthalpy, anhydrous surface, averaged over facets, calorimetry on nanoparticles)."], "structure": {"cell": {"a": 5.438}, "sites": [["Ce", "4a", 0, 0, 0], ["O", "8c", 0.25, 0.25, 0.25]], "relaxed_in": "r²SCAN", "starting_structure": "a measured one from the Crystallography Open Database", "slab": {"atoms": 33, "thickness_A": 21.1, "surface_cell": {"a": 3.84, "b": 5.44, "gamma": 90.0}}}, "ground_state": {"method": "r²SCAN", "program": "dft", "energy_above_hull_meV_per_atom": 0, "magnetic_order": "none"}, "notes_on_the_results": {"notes": ["Another cut of this face gives 1.1 J/m²."]}, "run_times": {"this_property": ["The learned potential PET-OMat, first guess at the structure, which DFT may not use (3 atoms): 9 s on 4 vCPUs (AMD EPYC).", "The learned potential PET-OMat, screening and relaxations of candidate slabs, 3 runs (at most 128 atoms): from 30 s (1 face) to 53 s (7 faces) on 16 vCPUs, summing to 1.9 min.", "r²SCAN relaxation in a fixed cell (15 atoms, 25 k-points, cell with vacuum, 3 steps): 16 s on 4 vCPUs (AMD EPYC).", "r²SCAN relaxation in a fixed cell, 7 runs (cell with vacuum): from 8 s (21 atoms, 25 k-points, 2 steps) to 7.9 min (66 atoms, 10 k-points, 6 steps) on 16 vCPUs, summing to 14 min.", "r²SCAN single point, 13 runs: from 3 s (3 atoms, 288 k-points) to 2.3 min (48 atoms, 8 k-points, cell with vacuum) on 4 vCPUs (AMD EPYC), summing to 8.2 min.", "r²SCAN single point, 3 runs (cell with vacuum): from 1.8 min (48 atoms, 12 k-points) to 3.6 min (66 atoms, 12 k-points) on 16 vCPUs, summing to 7.8 min.", "r²SCAN single point with band energies, 2 runs: 1 s (3 atoms, 6×6×6 k-mesh, bands at 1 k-point) and 22 s (21 atoms, 36 k-points, bands at 16 k-points, cell with vacuum) on 4 vCPUs (AMD EPYC).", "r²SCAN single point with band energies, 3 runs (cell with vacuum): from 53 s (33 atoms, 24 k-points, bands at 33 k-points) to 5.5 min (66 atoms, 12 k-points, bands at 21 k-points) on 16 vCPUs, summing to 8.4 min.", "HSE06 single point with band energies (3 atoms, 6×6×6 k-mesh, bands at 4 k-points): 8 s on 16 vCPUs (Intel Xeon).", "HSE06 single point, 4 runs (cell with vacuum): from 31 s (15 atoms, 16 k-points) to 29 min (48 atoms, 8 k-points) on 16 vCPUs, summing to 41 min.", "Together these used 20 vCPU-hours.", "These runs were for 4 cuts of its faces together."]}}